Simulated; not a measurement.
{"formula": "Y2CrN4", "space_group": "P2_1/m", "property": "elastic stiffness", "method": {"name": "r²SCAN, from the stresses under strains of about 1% with the atoms relaxed, at 0 K", "program": "dft", "known_error": "In our tests of r²SCAN on semiconductors and insulators without moments, the bulk modulus was typically 6% from the measured one (167 crystals), and the shear modulus 4%, mostly too high (57)."}, "notes": ["The constants are the independent ones, in Voigt's notation, with x along a and y in the plane of a and b.", "The remaining notes are on the crystal's structure and ground state.", "The gap in r²SCAN is typically 20 to 30% too narrow, by our tests."], "values": {"bulk_modulus_GPa": null, "shear_modulus_GPa": null, "young_modulus_GPa": null, "poisson_ratio": null, "elastically_stable": false, "elastic_constants_GPa": {"C11": 249, "C12": 61.0, "C13": 105, "C22": 128, "C23": 70.8, "C33": 259, "C44": 44.9, "C55": 79.9, "C66": 12.5, "C15": -35.0, "C25": -11.2, "C35": -25.4, "C46": -26.8}, "density_g_per_cm3": 5.09}, "structure": {"cell": {"a": 5.474, "b": 5.429, "c": 6.606, "beta": 108.14}, "sites": [["Y", "2e", 0.2003, 0.25, 0.0369], ["Y", "2e", 0.273, 0.25, 0.5641], ["Cr", "2e", 0.7557, 0.25, 0.1989], ["N", "2e", 0.5513, 0.25, 0.3521], ["N", "2e", 0.586, 0.25, 0.936], ["N", "4f", 0.0323, 0.5055, 0.7427]], "relaxed_in": "r²SCAN", "starting_structure": "a calculated one from the Alexandria database"}, "ground_state": {"method": "r²SCAN", "program": "dft", "energy_above_hull_meV_per_atom": 75, "magnetic_order": "none"}, "notes_on_the_results": {"notes": ["The crystal is mechanically unstable, and has no moduli: a strain in the proportions ε₄ = 0.6, ε₆ = 1 lowers its energy."]}, "run_times": {"this_property": ["r²SCAN relaxation in a fixed cell for the elastic constants, 9 runs (14 atoms, 96 k-points): from 7 s (2 steps) to 20 s (5 steps) on 16 vCPUs (AMD EPYC), summing to 2.1 min."]}}